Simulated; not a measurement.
{"formula": "Rb2PbZrSe4", "space_group": "P2/m", "property": "Bader charges", "method": {"name": "r²SCAN+rVV10, with Bader's analysis of the density", "program": "our DFT code", "known_error": "In our tests on over 100 crystals, our DFT code's and VASP's mean charges of an element differed by 0.01 e in the median, and by about 0.3 e at most, in perchlorates, where our DFT code's match a calculation with all the electrons."}, "notes": ["Sites are numbered by element in the order of the structure's list, and are given only where an element's atoms differ by 0.05 e or more.", "A Bader charge is not an oxidation state: in a salt it's usually smaller, and in an alloy it also counts how the atoms share the space.", "Our own script averages the atoms' charges, and gives any maximum of the density on a bond between two like atoms of a non-metal or metalloid to those atoms.", "The values leave out spin–orbit coupling."], "caution": "The crystal's structure or ground state is in some doubt; see the notes after the results.", "structure": {"cell": {"a": 7.468, "b": 4.132, "c": 8.124, "beta": 106.18}, "sites": [["Rb", "1a", 0, 0, 0], ["Rb", "1e", 0.5, 0.5, 0], ["Pb", "1f", 0, 0.5, 0.5], ["Zr", "1g", 0.5, 0, 0.5], ["Se", "2m", 0.2667, 0, 0.6991], ["Se", "2n", 0.2938, 0.5, 0.3088]], "relaxed_in": "r²SCAN+rVV10", "starting_structure": "a calculated one from the Alexandria database"}, "values": {"mean_charges_e": {"Rb": 0.79, "Pb": 0.96, "Zr": 2.06, "Se": -1.15}, "charges_of_unlike_sites_e": {"Se1": -1.12, "Se2": -1.18}, "mean_basin_volumes_Å3": {"Rb": 28.4, "Pb": 25.2, "Zr": 14.3, "Se": 36.1}}, "ground_state": {"method": "r²SCAN+rVV10", "program": "our DFT code", "energy_above_hull_meV_per_atom": 15, "magnetic_order": "none"}, "notes_on_the_results": {"notes": ["The remaining notes are on the crystal's structure and ground state.", "Spin–orbit coupling narrows the gap in r²SCAN+rVV10 little, if at all. In our tests on such compounds of Pb, Bi or Po, that gap was typically 20 to 30% narrower than HSE06's, which may itself be too wide."]}, "run_times": {"this_property": ["Our DFT code, r²SCAN+rVV10 single point with Bader charges (8 atoms, 168 k-points): 37 s on 4 vCPUs (Intel Xeon)."]}}